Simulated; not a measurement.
{"formula": "Ti3AlC2", "space_group": "P6_3/mmc", "property": "sound speeds, the Debye temperature, and rough estimates of the thermal conductivity", "method": {"name": "Christoffel's equation for sound, starting from the crystal as relaxed in rev-vdW-DF2", "program": "VASP 6.6.1", "run_in": "rev-vdW-DF2", "by_quantity": ["Debye temperature, longitudinal speed of sound, transverse speed of sound: rev-vdW-DF2, from the elastic constants"], "in_general": "The elastic constants, from strained cells in the ground state's own method, give the speeds and the Debye temperature. Cahill's model gives the conductivity of a glass, and Slack's formula a rough one for the crystal, with no scattering calculated and the anharmonicity guessed from Poisson's ratio. In our test on 51 measured crystals, with r²SCAN's elastic constants, Slack's was typically off by a factor of 2.6, either way. The ground state's own program gives the stresses. Our own scripts fit the elastic constants to them, and apply the published formulas."}, "structure": {"cell": {"a": 3.068, "c": 18.561}, "sites": [["Ti", "2a", 0, 0, 0], ["Ti", "4f", "1/3", "2/3", 0.1271], ["Al", "2b", 0, 0, 0.25], ["C", "4f", "1/3", "2/3", 0.5694]], "relaxed_in": "rev-vdW-DF2", "starting_structure": "a calculated one from the Materials Project"}, "values": {"longitudinal_sound_speed_of_a_polycrystal_in_km/s": 8.87, "shear_sound_speed_of_a_polycrystal_in_km/s": 5.52, "Debye_mean_of_the_sound_speeds_in_km/s": 6.08, "highest_sound_speed_in_any_direction_in_km/s": 9.2, "lowest_sound_speed_in_any_direction_in_km/s": 5.34, "acoustic_impedance_of_a_polycrystal_in_MRayl": 37.9, "Debye_temperature_from_the_elastic_constants_in_K": 777, "least_lattice_thermal_conductivity_at_300_K_by_Cahill's_model_in_W/(m_K)": 1.46, "lattice_thermal_conductivity_at_300_K_by_Slack's_formula_in_W/(m_K)": null}, "notes_on_the_results": {"notes": ["Sound, from the elastic constants by VASP's rev-vdW-DF2: in a polycrystal 8.87 km/s lengthwise and 5.52 in shear, from a bulk modulus of 162 GPa, a shear modulus of 130 GPa and a density of 4.27 g/cm³. Its acoustic impedance is 37.9 MRayl.", "The three waves' speeds in km/s are 9.20, 5.76 and 5.34 along a; 8.37, 5.34 and 5.34 along c. Over all directions they range from 5.34 to 9.20.", "Debye temperature: 777 K, from a mean speed of 6.08 km/s, which is over the single crystal's directions and weights the slowest waves most.", "Cahill's model gives 1.46 W/(m K) at 300 K for the conductivity that its lattice would have as a glass, which is roughly the least that it could have.", "In rev-vdW-DF2 it is a metal, whose electrons carry and scatter heat, so Slack's estimate is left out."]}, "run_times": {"this_calculation": ["The learned potential PET-OMat, finite-difference Hessian to precondition DFT's relaxation, 4 runs (12 atoms): 11 s each on 4 vCPUs (AMD EPYC), summing to 44 s.", "VASP, rev-vdW-DF2 relaxation in a fixed cell for the elastic constants, 4 runs (12 atoms, 1,444 k-points, 3 steps): 10 to 33 min each on 16 vCPUs, summing to 85 min.", "Together these used 23 vCPU-hours."]}}